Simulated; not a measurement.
{"formula": "AgIn3As2Se2", "space_group": "P-4m2", "property": "surface energy and work function", "of": {"face": "(1 0 0)", "terminations": ["In2AsSe, with AgInAsSe at 2.13 Å beneath it as cut", "AgInAsSe, with In2AsSe at 2.13 Å beneath it as cut"]}, "method": {"name": "r²SCAN+rVV10 on a slab", "program": "dft", "known_error": "In our r²SCAN tests, work functions were 0.2 eV too low on average and up to 0.7 (37 faces of 16 crystals), and five elements' mean surface energies within 21% of measurement; compounds' are untested."}, "notes": ["The surface stress is rough: in our test on one face of a metal, it went from 0.8 to 1.9 N/m with the mesh and the thickness.", "The cut breaks 3.8 In–As (2.62 to 2.63 Å), 1.9 Ag–Se (2.63 Å) and 1.9 In–Se (2.62 Å) bonds per nm², for the two new faces together.", "The slab's two sides differ, so its energy and stress are their means, and any pair of numbers is in the order of the terminations.", "The slab is bare and stoichiometric. A learned potential (PET-OMat) chose its cut and starting positions, from which r²SCAN+rVV10 relaxed it, with its middle held. A reconstruction may have been missed, and no other thickness was tried.", "The remaining notes are on the crystal's structure and ground state.", "r²SCAN+rVV10 puts Cu's and Ag's filled d levels too high, so such a compound's gap is typically 0.6 to 1.1 eV too narrow, and can close."], "values": {"mean_surface_energy_J_per_m2": 0.63, "work_function_eV": [4.06, 5.06], "mean_tensile_surface_stress_averaged_over_directions_N_per_m": 0.4, "outer_atoms_move_out_from_slab_middle_A": [{"In": -0.53, "As": 0.24, "Se": 0.41}, {"Ag": -0.74, "In": -0.42, "As": 0.33, "Se": 0.04}]}, "structure": {"cell": {"a": 4.267, "c": 12.253}, "sites": [["Ag", "1a", 0, 0, 0], ["In", "1d", 0, 0, 0.5], ["In", "2f", 0.5, 0.5, 0.2507], ["As", "2g", 0, 0.5, 0.375], ["Se", "2g", 0, 0.5, 0.8741]], "relaxed_in": "r²SCAN+rVV10", "starting_structure": "a calculated one, made by putting other elements into a structure from the Materials Project or the Crystallography Open Database and relaxing it with the learned potential PET-OMat", "slab": {"atoms": 24, "thickness_A": 12.8, "surface_cell": {"a": 4.27, "b": 12.25, "gamma": 90.0}}}, "ground_state": {"method": "r²SCAN+rVV10", "program": "dft", "energy_above_hull_meV_per_atom": 11, "magnetic_order": "none"}, "run_times": {"this_property": ["The learned potential PET-OMat, first guess at the structure, which DFT may not use (8 atoms): 13 s on 4 vCPUs (AMD EPYC).", "The learned potential PET-OMat, screening and relaxations of candidate slabs, 3 runs (at most 112 atoms): from 39 s (1 face) to 2.2 min (14 faces) on 16 vCPUs, summing to 4.1 min.", "r²SCAN+rVV10 relaxation in a fixed cell (16 atoms, 36 k-points, cell with vacuum, 5 steps): 13 s on 16 vCPUs (AMD EPYC).", "r²SCAN+rVV10 single point (16 atoms, 81 k-points, cell with vacuum): 20 s on 16 vCPUs (Intel Xeon).", "r²SCAN+rVV10 single point (16 atoms, 486 k-points): 91 s on 4 vCPUs (Intel Xeon 6975P-C).", "r²SCAN+rVV10 single point with band energies (16 atoms, 81 k-points, bands at 10 k-points, cell with vacuum): 96 s on 4 vCPUs (Intel Xeon Platinum 8124M).", "r²SCAN+rVV10 relaxation in a fixed cell (24 atoms, 27 k-points, cell with vacuum, 5 steps): 6 s on one H100 GPU.", "r²SCAN+rVV10 relaxation in a fixed cell, 2 runs (24 atoms, 27 k-points, cell with vacuum): 68 s (8 steps) and 1.9 min (12 steps) on 16 vCPUs (AMD EPYC).", "r²SCAN+rVV10 single point, 5 runs: from 20 s (8 atoms, 1,040 k-points) to 59 s (24 atoms, 65 k-points, cell with vacuum) on 16 vCPUs (AMD EPYC), summing to 3.7 min.", "Together these used 3.3 vCPU-hours and 6 s of an H100.", "These runs were for 4 cuts of its faces together."]}}